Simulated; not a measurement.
{"formula": "CaCo3(P2O7)2", "space_group": "P2_1/c", "property": "surface energy and band edges", "of": {"face": "(1 0 0)", "termination": "O (out of PO), with half a plane of Ca at 0.74 Å, P (out of PO) at 1.40 Å and O at 1.55 Å beneath it as cut"}, "method": {"name": "r²SCAN+U (U = 2.3 eV on Co) on a slab, with HSE06 for the band edges that are marked so", "program": "dft", "known_error": "Magnets with a gap are untested, and on ten faces of other crystals ionisation energies were on average 0.8 eV too low in r²SCAN and 0.4 eV off in HSE06, and up to 1.7 and 1.1 too low. No slab in those tests had a U."}, "notes": ["The slab was started in the crystal's magnetic order, and no other was tried at the face.", "The band edges are the crystal's own, and leave out the face's states in the gap.", "The moments are sizes, for each element's outermost atoms, however deep those lie. Each is within a sphere whose radius is about 0.4 of its atom's shortest bond, so a change in that bond at the face changes the value by that alone.", "The cut isn't flat, but goes round some atoms.", "The cut breaks 11.0 Ca–O (2.44 to 2.69 Å) and 5.5 Co–O (2.10 Å) bonds per nm², for the two new faces together.", "The slab is bare and stoichiometric. A learned potential (PET-OMat) chose its cut and starting positions, from which r²SCAN+U relaxed it, with its middle held. A reconstruction may have been missed.", "The remaining notes are on the crystal's structure and ground state.", "In our tests on oxides, the gap in r²SCAN with a U missed measured ones by 0.5 eV on average, and was about as often too wide as too narrow.", "r²SCAN+U can choose the wrong magnetic order, or give one to a crystal that really has none."], "caution": "Some of these results are doubtful; see the notes after them.", "values": {"surface_energy_J_per_m2": 0.75, "ionisation_energy_eV": 7.26, "electron_affinity_eV": 3.7, "ionisation_energy_hse06_eV": 7.82, "electron_affinity_hse06_eV": 3.13, "gap_at_face_eV": 3.43, "empty_surface_states_below_conduction_bottom_eV": 0.13, "tensile_surface_stress_averaged_over_directions_N_per_m": 0.0, "outer_atoms_move_out_from_slab_middle_A": {"O": {"least": -0.13, "greatest": 0.01}}, "moment_within_spheres_of_topmost_atoms_μB": {"Co": 2.56}, "their_moment_within_spheres_in_the_crystal_μB": {"Co": 2.64}}, "structure": {"cell": {"a": 7.375, "b": 7.649, "c": 9.469, "beta": 111.85}, "sites": [["Ca", "2a", 0, 0, 0], ["Co", "2b", 0.5, 0, 0], ["Co", "4e", 0.3128, 0.1275, 0.4743], ["P", "4e", 0.0969, 0.0655, 0.7041], ["P", "4e", 0.3796, 0.7044, 0.1917], ["O", "4e", 0.1074, 0.5238, 0.804], ["O", "4e", 0.1194, 0.1925, 0.5893], ["O", "4e", 0.1743, 0.6219, 0.1759], ["O", "4e", 0.2236, 0.118, 0.8692], ["O", "4e", 0.3289, 0.6226, 0.6078], ["O", "4e", 0.4711, 0.5789, 0.1128], ["O", "4e", 0.4912, 0.713, 0.3629]], "relaxed_in": "r²SCAN+U (U = 2.3 eV on Co)", "starting_structure": "a calculated one from the Materials Project", "slab": {"atoms": 132, "thickness_A": 20.5, "surface_cell": {"a": 7.65, "b": 9.47, "gamma": 90.0}}}, "ground_state": {"method": "r²SCAN+U", "program": "dft", "energy_above_hull_meV_per_atom": 0, "magnetic_order": "antiferromagnetic"}, "notes_on_the_results": {"notes": ["In HSE06 the crystal and the slab may have their open shells in different states, so its band edges are less sure.", "In the slab's middle, the orbitals that have a U started from the crystal's own filling. Near its faces they went on from a thinner slab's, which had started from that too. The free atoms were slightly shaken. Some or all of the outer Co ions ended in another filling than the crystal's. The outer ions' other fillings weren't searched, and one may lie lower."]}, "run_times": {"this_property": ["The learned potential PET-OMat, first guess at the structure, which DFT may not use (44 atoms): 12 s on 4 vCPUs (Intel Xeon).", "The learned potential PET-OMat, screening and relaxations of candidate slabs, 4 runs: from 4.2 min (at most 96 atoms, 1 face) to 14 min (at most 200 atoms, 8 faces) on 16 vCPUs (AMD EPYC), summing to 31 min.", "r²SCAN+U relaxation in a fixed cell, 8 runs (spin-polarised): from 1.9 min (44 atoms, 36 k-points, 6 steps) to 8.3 min (132 atoms, 6 k-points, cell with vacuum, 7 steps) on 16 vCPUs (AMD EPYC), summing to 40 min.", "r²SCAN+U single point, 10 runs (spin-polarised): from 29 s (44 atoms, 36 k-points) to 4.0 min (132 atoms, 9 k-points, cell with vacuum) on 16 vCPUs (AMD EPYC), summing to 17 min.", "r²SCAN+U single point with band energies, 4 runs (spin-polarised): from 18 s (44 atoms, 12 k-points, bands at 1 k-point) to 7.8 min (132 atoms, 9 k-points, bands at 17 k-points, cell with vacuum) on 16 vCPUs (AMD EPYC), summing to 15 min.", "HSE06 single point with band energies (44 atoms, 12 k-points, bands at 3 k-points, spin-polarised): 2.6 min on 16 vCPUs (AMD EPYC).", "HSE06 single point, 2 runs (88 atoms, 4 k-points, spin-polarised, cell with vacuum): 4.5 h each on 32 vCPUs (AMD EPYC).", "Together these used 318 vCPU-hours.", "These runs were for 3 cuts of its faces together."]}}